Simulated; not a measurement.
{"formula": "SrCaAl", "space_group": "Pnma", "property": "Bader charges", "method": {"name": "r²SCAN, with Bader's analysis of the density", "program": "our DFT code", "known_error": "In our tests on over 100 crystals, our DFT code's and VASP's mean charges of an element differed by 0.01 e in the median, and by about 0.3 e at most, in perchlorates, where our DFT code's match a calculation with all the electrons."}, "notes": ["A Bader charge is not an oxidation state: in a salt it's usually smaller, and in an alloy it also counts how the atoms share the space.", "Our own script averages the atoms' charges, and gives any maximum of the density on a bond between two like atoms of a non-metal or metalloid to those atoms.", "Electrons between the atoms, as in an electride, count as an atom's unless the density has a maximum there."], "caution": "The crystal's structure or ground state is in some doubt; see the notes after the results.", "structure": {"cell": {"a": 8.024, "b": 5.243, "c": 9.971}, "sites": [["Sr", "4c", 0.0281, 0.25, 0.186], ["Ca", "4c", 0.154, 0.25, 0.5655], ["Al", "4c", 0.2553, 0.25, 0.8829]], "relaxed_in": "r²SCAN", "starting_structure": "a calculated one from the Alexandria database"}, "values": {"mean_charges_e": {"Sr": 1.24, "Ca": 1.21, "Al": -2.45}, "mean_basin_volumes_Å3": {"Sr": 24.7, "Ca": 18.7, "Al": 61.4}}, "ground_state": {"method": "r²SCAN", "program": "our DFT code", "energy_above_hull_meV_per_atom": 48, "magnetic_order": "antiferromagnetic"}, "notes_on_the_results": {"notes": ["The remaining notes are on the crystal's structure and ground state.", "DFT often gives a metal weak moments that the real one lacks, so this one's may not be real."]}, "run_times": {"this_property": ["Our DFT code, r²SCAN single point with Bader charges (12 atoms, 224 k-points, spin-polarised): 53 s on 16 vCPUs (AMD EPYC)."]}}